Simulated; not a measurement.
{"formula": "Sc3Cu8", "space_group": "C2/m", "property": "orbital make-up of the electronic states", "method": {"name": "r²SCAN, with Löwdin's projections of the states", "program": "our DFT code", "known_error": "In our tests on 61 crystals, our DFT code and VASP agreed within 0.05 eV on a centre and 1 point on a share nine times in ten, but another choice of orbitals often changes a share by 10 to 60% of itself, and typically moves a centre by 0.1 eV, or by 0.3 for an early metal's d and 0.7 for a metal's p."}, "notes": ["Our DFT code projects the states on free atoms' orbitals, made orthogonal by Löwdin's method, and our own script averages over energy, so counts and shares are approximate.", "A shell's centre is the mean energy of the middle 80% of its filled states, over all its element's atoms, and its marks are the means around their 10% and 90% points. Its count includes its share of the bonds, so a formally empty shell has one too.", "Energies are from the Fermi level, and states are counted down to −12 eV, or −17 for Sc 3d. A shell may have gaps between its marks, so its centre is a mean and needn't be a level. Weight in a distant band can pull a mark far out, and the centre too.", "Densities of states are of both spins, and are converged to about 5%, except beside narrow peaks and in dips. Those at the Fermi level are averaged over about 0.1 eV, so beside a steep edge they take in its tail.", "The d shell of Sc is wide enough to take in part of the neighbours' states, so its weight in the filled states and at the Fermi level can be too high."], "caution": "Some of these results are doubtful; see the notes after them.", "values": {"filled_shells": {"Sc 3d": {"electrons_per_atom": 2.1, "centre_eV": -2.43, "lower_mark_eV": -4.9, "upper_mark_eV": -0.3}, "Cu 3d": {"electrons_per_atom": 9.7, "centre_eV": -3.34, "lower_mark_eV": -4.3, "upper_mark_eV": -2.5}}, "states_at_the_fermi_level_per_eV_per_atom": 0.45, "mean_states_per_eV_per_atom_in_ranges_from_the_fermi_level": {"−1.5 to 0 eV": 0.4, "−0.3 to 0 eV": 0.46, "0 to 0.3 eV": 0.35, "0 to 1.5 eV": 0.52}, "shares_at_the_fermi_level_percent": {"Sc 3d": 45, "Cu 3d": 14, "the rest": 41}, "states_at_the_fermi_level_per_eV_per_atom_of_its_element": {"Sc 3d": 0.74, "Cu 3d": 0.088}}, "structure": {"cell": {"a": 8.512, "b": 3.747, "c": 10.123, "beta": 105.87}, "sites": [["Sc", "2a", 0, 0, 0], ["Sc", "4i", 0.1076, 0, 0.6453], ["Cu", "4i", 0.1643, 0, 0.2707], ["Cu", "4i", 0.2722, 0, 0.9093], ["Cu", "4i", 0.3656, 0, 0.5439], ["Cu", "4i", 0.4498, 0, 0.1771]], "relaxed_in": "r²SCAN", "starting_structure": "a calculated one from the Alexandria database"}, "ground_state": {"method": "r²SCAN", "program": "our DFT code", "energy_above_hull_meV_per_atom": 72, "magnetic_order": "none"}, "notes_on_the_results": {"notes": ["Within 1.5 eV of the Fermi level the density of states, per eV and atom and averaged over about 0.1 eV, is highest (0.64) at +1.20 eV. Within 1.5 eV of the Fermi level it is lowest (0.33) at +0.20 eV.", "The rest of the states lies in shells that aren't named, such as most elements' outer s, or in no orbital, as between the atoms. At the Fermi level it is so large that the named shells are a poor description. Most metals' empty p shells aren't projected on, so their neighbours' counts and shares take in part of that weight."]}, "run_times": {"this_property": ["Our DFT code, r²SCAN single point with density of states (11 atoms, 11×11×11 k-mesh, 20×20×20 k-mesh for the density of states): 7.2 min on 16 vCPUs (Intel Xeon)."]}}